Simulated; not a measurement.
{"formula": "Sc11Fe4Ga9", "space_group": "Cmmm", "property": "orbital make-up of the electronic states", "method": {"name": "r²SCAN, with Löwdin's projections of the states", "program": "our DFT code", "known_error": "In our tests on 61 crystals, our DFT code and VASP agreed within 0.05 eV on a centre and 1 point on a share nine times in ten, but another choice of orbitals often changes a share by 10 to 60% of itself, and typically moves a centre by 0.1 eV, or by 0.3 for an early metal's d and 0.7 for a metal's p."}, "notes": ["Our DFT code projects the states on free atoms' orbitals, made orthogonal by Löwdin's method, and our own script averages over energy, so counts and shares are approximate.", "A shell's centre is the mean energy of the middle 80% of its filled states, over all its element's atoms, and its marks are the means around their 10% and 90% points. Its count includes its share of the bonds, so a formally empty shell has one too.", "Energies are from the Fermi level, and states are counted down to −12 eV, or −17 for Sc 3d, Ga 4s and Ga 4p. A shell may have gaps between its marks, so its centre is a mean and needn't be a level. Weight in a distant band can pull a mark far out, and the centre too.", "Densities of states are of both spins, and are converged to about 5%, except beside narrow peaks and in dips. Those at the Fermi level are averaged over about 0.1 eV, so beside a steep edge they take in its tail.", "The rest of the states lies in shells that aren't named, such as most elements' outer s, or in no orbital, as between the atoms. Most metals' empty p shells aren't projected on, so their neighbours' counts and shares take in part of that weight.", "The d shell of Sc is wide enough to take in part of the neighbours' states, so its weight in the filled states and at the Fermi level can be too high.", "The remaining notes are on the crystal's structure and ground state.", "r²SCAN puts the magnetic metals Cr, Fe and Co too low in energy beside many of their compounds, so one that has been made can seem unstable, most of all where that element is among its competing phases.", "r²SCAN can give a metal moments that are too large, or that the real one lacks, and can choose the wrong order."], "structure": {"cell": {"a": 12.914, "b": 19.368, "c": 3.388}, "sites": [["Sc", "2a", 0, 0, 0], ["Sc", "4g", 0.2978, 0, 0], ["Sc", "4i", 0, 0.1651, 0], ["Sc", "4i", 0, 0.3669, 0], ["Sc", "8p", 0.2454, 0.169, 0], ["Fe", "8q", 0.1452, 0.4041, 0.5], ["Ga", "2c", 0.5, 0, 0.5], ["Ga", "8q", 0.1059, 0.2654, 0.5], ["Ga", "8q", 0.1463, 0.0721, 0.5]], "relaxed_in": "r²SCAN", "starting_structure": "a guess, made by putting other elements into a known structure and scaling its cell"}, "values": {"filled_shells": {"Sc 3d": {"electrons_per_atom": 1.9, "centre_eV": -1.71, "lower_mark_eV": -4.9, "upper_mark_eV": -0.3}, "Fe 3d": {"electrons_per_atom": 6.9, "centre_eV": -1.73, "lower_mark_eV": -3.0, "upper_mark_eV": -0.5}, "Ga 4s": {"electrons_per_atom": 1.2, "centre_eV": -6.54, "lower_mark_eV": -8.3, "upper_mark_eV": -3.4}, "Ga 4p": {"electrons_per_atom": 2.5, "centre_eV": -2.4, "lower_mark_eV": -5.6, "upper_mark_eV": -0.7}}, "states_at_the_fermi_level_per_eV_per_atom": 0.39, "mean_states_per_eV_per_atom_in_ranges_from_the_fermi_level": {"−1.5 to 0 eV": 0.82, "−0.3 to 0 eV": 0.55, "0 to 0.3 eV": 0.41, "0 to 1.5 eV": 0.59}, "shares_at_the_fermi_level_percent": {"Sc 3d": 54, "Fe 3d": 20, "Ga 4p": 17, "Ga 4s": 1, "the rest": 8}, "states_at_the_fermi_level_per_eV_per_atom_of_its_element": {"Sc 3d": 0.46, "Fe 3d": 0.46, "Ga 4s": 0.01, "Ga 4p": 0.18}}, "ground_state": {"method": "r²SCAN", "program": "our DFT code", "energy_above_hull_meV_per_atom": 72, "magnetic_order": "antiferromagnetic"}, "notes_on_the_results": {"notes": ["Within 1.5 eV of the Fermi level the density of states, per eV and atom and averaged over about 0.1 eV, is highest (1.11) at −0.50 eV. Within 1.5 eV of the Fermi level it is lowest (0.39) at the Fermi level."]}, "run_times": {"this_property": ["Our DFT code, r²SCAN single point with density of states (48 atoms, 99 k-points, 380-point k-mesh for the density of states, spin-polarised): 4.3 min on 16 vCPUs (AMD EPYC)."]}}